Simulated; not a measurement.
{"formula": "Lu2Sn2O7", "space_group": "Fd-3m", "property": "band gap under pressure", "method": {"name": "r²SCAN, from cells of slightly less and more volume with the shape and atoms relaxed, at 0 K", "program": "dft", "known_error": "In our tests of r²SCAN on nine mostly stiff crystals without moments, the gap's dE/d ln V was on average 1.0 eV from the measured one and its dE/dP 7 meV per GPa, though a soft crystal's error per GPa can be many times that."}, "notes": ["The slopes leave out spin–orbit coupling, which can change them.", "The remaining notes are on the crystal's structure and ground state.", "The gap in r²SCAN is typically 20 to 30% too narrow, by our tests."], "values": {"gap_slope_with_pressure_meV_per_GPa": 33.8, "gap_slope_with_log_volume_eV": -6.51, "least_direct_gap_slope_with_log_volume_eV": -6.51, "hydrostatic_bulk_modulus_GPa": 193}, "structure": {"origin_choice": 2, "cell": {"a": 10.3}, "sites": [["Lu", "16c", 0, 0, 0], ["Sn", "16d", 0.5, 0.5, 0.5], ["O", "8a", 0.125, 0.125, 0.125], ["O", "48f", 0.4098, 0.125, 0.125]], "relaxed_in": "r²SCAN", "starting_structure": "a calculated one from the Materials Project"}, "ground_state": {"method": "r²SCAN", "program": "dft", "energy_above_hull_meV_per_atom": 0, "band_gap_eV": 3.47, "band_gap_with_spin_orbit_eV": 3.45, "magnetic_order": "none"}, "notes_on_the_results": {"notes": ["With 2% less and more volume (steps of 0.02 in ln V), and the shape and atoms relaxed, the pressure changes by +4.02 and −3.68 GPa, which is a bulk modulus of 193 GPa.", "The r²SCAN gap changes by +129 meV when squeezed and by −132 meV when stretched, so dE/d ln V is −6.51 eV and dE/dP is 33.8 meV per GPa.", "The gap stays direct, so the least direct gap has nearly the same slope."]}, "run_times": {"this_property": ["r²SCAN relaxation in a fixed cell, 3 runs (22 atoms, 5×5×5 k-mesh): from 8 s (2 steps) to 14 s (3 steps) on 16 vCPUs (AMD EPYC), summing to 36 s.", "r²SCAN single point with band energies, 3 runs (22 atoms, 4×4×4 k-mesh, bands at 8 k-points): 18 to 20 s each on 4 vCPUs, summing to 57 s.", "Together these used 13 vCPU-minutes."]}}